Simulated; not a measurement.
{"material": "amorphous In₄₂Ga₂₈Sn₁₉Zn₁₁ oxide", "family": "amorphous oxide semiconductors", "design": {"base": "In", "second": "Zn", "second_percent": 11, "third": "Sn", "third_percent": 19, "fourth": "Ga", "fourth_percent": 28}, "nominal_atomic_percent": {"Ga": 11.02, "In": 16.54, "O": 60.63, "Sn": 7.48, "Zn": 4.33}, "method": "The learned potential PET-MAD-S 1.6 cooled 6 melts of about 102 atoms (starting temperature 3300 to 4000 K) at 72 to 89 K/ps, with its pressure corrected to DFT's, to 45% of their starting temperature, and then to 300 K in a few ps. r²SCAN+rVV10 then relaxed each glass's atoms and volume at 0 K. Springs kept the hot anions from pairing. So fast a quench leaves more disorder than a real glass has, and the composition may really crystallise or unmix. VASP then calculated the cells in r²SCAN+rVV10 at one k-point, without spin. A cell counts as relaxed if no force is over 0.15 eV/Å. A learned potential proposes how the ions follow a strain or a field, and directions in which it slides are pinned. That can leave one cell's modulus a fifth too high. The moduli are Voigt's averages, an upper bound. Neighbours are counted within 1.32 times the cation's usual distance to its three nearest anions, and their means are over the cations. The mean bond length averages each kind of bond's median. The formation energy is from the elements' crystals and molecules, whose runs had their own cutoff and k-meshes, with no correction. The electrons' responses are plain r²SCAN's. ε∞ is from our DFT code, by perturbation theory on a 3×3×3 mesh, with the cells as VASP had relaxed them. The ions' part of κ is VASP's, with Born charges from a finite field at one k-point. The spectrum is VASP's, of independent electrons on a 3×3×3 mesh, with the empty bands raised by HSE06's shift. Tauc's line is fitted where α is 30,000 to 200,000 per cm, and no gap is given where it ends well below the cells' lowest transitions. The index is at 633 nm, from our DFT code's ε∞, with that spectrum's dispersion.", "check_against_measurements": {"summary": "Against measurements on dense films and bulk glasses of oxides and oxynitrides, this method's mean error, and its root-mean-square error in a change, were: density 1% low and 5% (45 cases); Young's modulus 18% low and 21% (29 cases); index 1% high and 3% (34 cases); dielectric constant κ 3% low and 37% (76 cases); Tauc gap 13% low and 23% (31 cases, and 1 with no value). Over amorphous materials of all sorts, they were 1% high and 2% for 50 bond lengths, and 1% high and 13% for 53 coordination numbers. No formation energy or thermal conductivity was compared. Those cases had ε∞ from VASP's finite field at one k-point, so the index and κ with our DFT code's ε∞ haven't been compared with measurements.", "properties": {"density": {"bar": "met", "least_change_taken_as_resolved": "12%"}, "Young's modulus": {"bar": "missed, with an error in a change of 21% (23% among films), against a bar of 11% and 64% for predicting no change", "least_change_taken_as_resolved": "26%"}, "refractive index": {"bar": "missed, with an error in a change of 4.1% among films, against a bar of 3.5% and 19% for predicting no change", "least_change_taken_as_resolved": "7%"}, "dielectric constant κ": {"bar": "missed, with an error in a change of 37% (45% among films), against a bar of 15% and 90% for predicting no change", "least_change_taken_as_resolved": "57%"}, "mean bond length": {"bar": "missed, with an error in a change of 2.7% among films, against a bar of 2% and 22% for predicting no change", "least_change_taken_as_resolved": "4%"}, "mean coordination number": {"bar": "missed, with an error in a change of 13% (15% among films), against a bar of 10% and 69% for predicting no change", "least_change_taken_as_resolved": "17%"}}}, "density_g_per_cm3": {"mean": 6.309, "standard_error": 0.052, "cells": 6}, "youngs_modulus_gpa": {"mean": 111.666, "standard_error": 4.378, "cells": 6}, "refractive_index": {"mean": 2.11, "standard_error": 0.003, "cells": 4}, "static_dielectric_constant": {"mean": 14.974, "standard_error": 0.685, "cells": 4}, "mean_coordination": {"mean": 5.246, "standard_error": 0.028, "cells": 6}, "mean_bond_length_angstrom": {"mean": 2.063, "standard_error": 0.003, "cells": 6}, "formation_energy_ev_per_atom": {"mean": -1.821, "standard_error": 0.006, "cells": 6}, "reuss_lower_bound_on_youngs_modulus_gpa": 102.17, "neighbours": {"Ga": {"O": {"number": 4.507, "median_distance_angstrom": 1.89}}, "In": {"O": {"number": 5.673, "median_distance_angstrom": 2.16}}, "O": {"Ga": {"number": 0.816, "median_distance_angstrom": 1.89}, "In": {"number": 1.549, "median_distance_angstrom": 2.16}, "Sn": {"number": 0.716, "median_distance_angstrom": 2.064}, "Zn": {"number": 0.322, "median_distance_angstrom": 2.028}}, "Sn": {"O": {"number": 5.761, "median_distance_angstrom": 2.064}}, "Zn": {"O": {"number": 4.577, "median_distance_angstrom": 2.028}}}, "notes_on_the_results": {"remarks": ["HSE06's highest filled and lowest empty levels at Γ, which may be a defect's, lie 1.96, 2.38, 2.47, 2.41 eV apart in the cells. It puts the six levels on each side of the gap 1.13 eV further apart, on average, than r²SCAN does.", "No Tauc gap is given, since the fitted line ends below the cells' lowest transitions.", "The cells' own indices are 2.117, 2.103, 2.116, 2.106, and those cells' mean density is 6.316 g/cm³."]}, "run_times": ["r²SCAN response to a field in our DFT code, 4 runs (99 to 102 atoms): 28 to 35 s each on one H100."]}